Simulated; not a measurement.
{"formula": "RbHSO4", "space_group": "P2_1/c", "property": "Bader charges", "method": {"name": "r²SCAN, with Bader's analysis of the density", "program": "our DFT code", "known_error": "In our tests on over 100 crystals, our DFT code's and VASP's mean charges of an element differed by 0.01 e in the median, and by about 0.3 e at most, in perchlorates, where our DFT code's match a calculation with all the electrons."}, "notes": ["Sites are numbered by element in the order of the structure's list, and are given only where an element's atoms differ by 0.05 e or more.", "A Bader charge is not an oxidation state: in a salt it's usually smaller, and in an alloy it also counts how the atoms share the space.", "Our own script averages the atoms' charges, and gives any maximum of the density on a bond between two like atoms of a non-metal or metalloid to those atoms.", "The remaining notes are on the crystal's structure and ground state.", "The gap in r²SCAN is typically 20 to 30% too narrow, by our tests."], "values": {"mean_charges_e": {"Rb": 0.92, "H": 0.66, "S": 4.04, "O": -1.4}, "charges_of_unlike_sites_e": {"O1": -1.43, "O2": -1.43, "O3": -1.42, "O4": -1.34}, "mean_basin_volumes_Å3": {"Rb": 26.4, "H": 1.4, "S": 3.7, "O": 17.6}}, "structure": {"cell": {"a": 7.435, "b": 7.801, "c": 7.492, "beta": 108.77}, "sites": [["Rb", "4e", 0.201, 0.1256, 0.1968], ["H", "4e", 0.3836, 0.6971, 0.932], ["S", "4e", 0.2505, 0.6242, 0.2077], ["O", "4e", 0.097, 0.7532, 0.6334], ["O", "4e", 0.2028, 0.0126, 0.816], ["O", "4e", 0.3302, 0.559, 0.0649], ["O", "4e", 0.4245, 0.7278, 0.3428]], "relaxed_in": "r²SCAN", "starting_structure": "a calculated one from the Materials Cloud three-dimensional crystals database, as copied in the data set Massive Atomic Diversity"}, "ground_state": {"method": "r²SCAN", "program": "our DFT code", "energy_above_hull_meV_per_atom": 0, "magnetic_order": "none"}, "run_times": {"this_property": ["Our DFT code, r²SCAN single point with Bader charges (28 atoms, 96 k-points): 11 s on 16 vCPUs (AMD EPYC)."]}}